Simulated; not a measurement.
{"formula": "BaSr3Pd2O4F4", "space_group": "P4mm", "property": "Bader charges", "method": {"name": "r²SCAN, with Bader's analysis of the density", "program": "our DFT code", "known_error": "In our tests on over 100 crystals, our DFT code's and VASP's mean charges of an element differed by 0.01 e in the median, and by about 0.3 e at most, in perchlorates, where our DFT code's match a calculation with all the electrons."}, "notes": ["Sites are numbered by element in the order of the structure's list, and are given only where an element's atoms differ by 0.05 e or more.", "A Bader charge is not an oxidation state: in a salt it's usually smaller, and in an alloy it also counts how the atoms share the space.", "Our own script averages the atoms' charges, and gives any maximum of the density on a bond between two like atoms of a non-metal or metalloid to those atoms.", "Electrons between the atoms, as in an electride, count as an atom's unless the density has a maximum there.", "The remaining notes are on the crystal's structure and ground state.", "Without a U, r²SCAN can turn an insulating oxide or halide with moments into a metal.", "r²SCAN can give a metal moments that are too large, or that the real one lacks, and can choose the wrong order."], "caution": "The crystal's structure or ground state is in some doubt; see the notes after the results.", "values": {"mean_charges_e": {"Ba": 1.6, "Sr": 1.66, "Pd": 0.78, "O": -1.17, "F": -0.86}, "charges_of_unlike_sites_e": {"Pd1": 0.8, "Pd2": 0.75}, "mean_basin_volumes_Å3": {"Ba": 22.4, "Sr": 16.0, "Pd": 19.0, "O": 12.4, "F": 14.8}}, "structure": {"cell": {"a": 4.071, "c": 13.107}, "sites": [["Ba", "1a", 0, 0, 0], ["Sr", "1a", 0, 0, 0.2789], ["Sr", "1b", 0.5, 0.5, 0.4983], ["Sr", "1b", 0.5, 0.5, 0.7647], ["Pd", "1a", 0, 0, 0.6264], ["Pd", "1b", 0.5, 0.5, 0.1349], ["O", "2c", 0.5, 0, 0.1524], ["O", "2c", 0.5, 0, 0.6334], ["F", "2c", 0.5, 0, 0.3903], ["F", "2c", 0.5, 0, 0.8739]], "relaxed_in": "r²SCAN", "starting_structure": "a calculated one from the Alexandria database"}, "ground_state": {"method": "r²SCAN", "program": "our DFT code", "energy_above_hull_meV_per_atom": 63, "magnetic_order": "ferromagnetic", "kind_of_order_is_decided_in_this_method": false}, "notes_on_the_results": {"notes": ["The remaining notes are on the crystal's structure and ground state.", "The magnetic order is undecided, since the lowest states are too close to rank with confidence."]}, "run_times": {"this_property": ["Our DFT code, r²SCAN single point with Bader charges (14 atoms, 392 k-points, spin-polarised): 51 s on 16 vCPUs (AMD EPYC)."]}}